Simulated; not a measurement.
{"formula": "Zr5FeRu4", "space_group": "P4/mmm", "property": "magnetic ground state among collinear orders", "method": {"name": "r²SCAN", "program": "dft", "known_error": "On metals of V to Ni other than oxides and halides in our tests, it told rightly whether a magnet has a net moment or is an antiferromagnet in 82 of 96, made strong magnets' net moments 14% too large on average, and gave moments to 13 of 22 that have no magnetic order. Its competing phases and elements may have used any of our builds. Put on one zero, their energies agreed within 0.13 meV per atom in nine of ten, but about one magnetic run in fifty ended in another state."}, "notes": ["The moments are spins alone, and a site's is that within a sphere whose radius is about 0.4 of its atom's shortest bond.", "A label such as Zr3 counts that element's sites, in the structure's order.", "r²SCAN puts the magnetic metals Cr, Fe and Co too low in energy beside many of their compounds, so one that has been made can seem unstable, most of all where that element is among its competing phases.", "Plain r²SCAN's moments in the antiferromagnetic metals that we tested were about right where the measured ones are large, but 1 to 2 μB too high where those are about 2 μB or less. Plain r²SCAN also gives moments, small or large, to many metals that have no magnetic order."], "caution": "Some of these results are doubtful; see the notes after them.", "structure": {"cell": {"a": 3.249, "c": 16.21}, "sites": [["Zr", "1a", 0, 0, 0], ["Zr", "2g", 0, 0, 0.2021], ["Zr", "2g", 0, 0, 0.4037], ["Fe", "1d", 0.5, 0.5, 0.5], ["Ru", "2h", 0.5, 0.5, 0.1007], ["Ru", "2h", 0.5, 0.5, 0.3014]], "relaxed_in": "r²SCAN", "starting_structure": "a calculated one from the Alexandria database"}, "values": {"magnetic_order": "antiferromagnetic", "kind_of_order_is_decided_in_this_method": true, "net_moment_μB_per_formula_unit": 0.0, "site_moments_μB": {"Zr3": [0.24, -0.24], "Fe": [1.5, -1.5]}, "list_of_orders": [{"order": "the ground state's order (spins opposed in none of the Fe–Fe pairs at 3.25 Å and all at 16.21 Å)", "energy_meV_per_magnetic_atom": -4.9}, {"order": "spins opposed in none of the Fe–Fe pairs at 3.25 Å and half at 16.21 Å", "energy_meV_per_magnetic_atom": -3.4}, {"order": "parallel spins", "energy_meV_per_magnetic_atom": 0}, {"order": "spins opposed in half of the Fe–Fe pairs at 3.25 Å and none at 16.21 Å", "energy_meV_per_magnetic_atom": 55}, {"order": "spins opposed in all of the Fe–Fe pairs at 3.25 Å and all at 16.21 Å (1.1 μB on Fe)", "energy_meV_per_magnetic_atom": 137}]}, "ground_state": {"method": "r²SCAN", "program": "dft", "energy_above_hull_meV_per_atom": 22}, "notes_on_the_results": {"notes": ["By their coarse meshes of k-points, the list's energies can be several meV off.", "Spins are parallel out to 14.53 Å, and opposed in all of the Fe–Fe pairs at 16.21 Å and in none at 16.25 Å. The spins form alternating (001) layers, 16.2 Å apart.", "This is the lowest state found from 14 collinear starts. The list's distances and energies, per Fe, are from rougher runs with fewer k-points, on the structure relaxed from parallel spins. With the full k-points, and relaxed only where that promised a gain, this state lies 6.4 meV per Fe below parallel spins. Relaxing this order promised next to no gain, so its structure is the one to which the parallel start relaxed. The list leaves out further states, from +55 up."]}}